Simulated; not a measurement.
{"material": "amorphous SiO₂/largely crystalline HfO₂ with an oxide layer of 75% Yb and 25% Sr", "family": "dipole layers between amorphous silica and largely crystalline hafnia", "design": {"dopant": "Yb", "codopant": "Sr", "share": 25}, "added_cations_1e14_per_cm2": {"Sr": 1.81, "Yb": 5.44}, "method": "Learned potentials made this structure. NEP89 quenched the two films, and PET-MAD relaxed them, and then, with every mass set to 25 u, melted the middle of the stack at 5000 K, held it at 3200 K for 4.5 ps, cooled it to 1400 K in 9 ps and then to 100 K, and relaxed it. r²SCAN in VASP at 420 eV (PAW, Γ point, dipole correction) then relaxed it for up to 12 steps, towards 0.12 eV/Å. Atoms tagged 0 stayed where the potentials put them, and those tagged 2 moved as one body. A threshold shift is the vacuum step of a blank, which is the same stack with a layer of HfO₂, less this stack's. The learned potential is poor for open 4f shells, so it melted Lu in place of Yb, and only the DFT relaxation tells the two apart. There Yb is trivalent, with its 4f electrons held in the core, so their levels are left out of the gap. Our DFT code has no PAW file of Eu, Gd or Yb with 4f in the core, so VASP calculated these cells. The undoped ones are our DFT code's.", "check_against_measurements": "This method missed its check: for six elements, differences between mean shifts were 0.32 V off, where 0.25 was allowed and predicting no change gives 0.44. That supports a large change's direction, and not its size. The other quantities are unchecked. Measured with Sr alone, in other stacks: the most negative of five caps of unknown dose (Kirsch et al., Applied Physics Letters, 2008), whose shifts were 0.25 to 0.6 V in size (Sivasubramani et al., VLSI Symposium 2007). No measured shift was compared for Yb.", "limits": "There is no silicon channel, gate metal or fixed charge, and the layer was put at the interface by hand. The potentials have no explicit long-range electrostatics. PET-MAD's energies favour large dipoles more than r²SCAN's do, so it probably exaggerates differences between layers. The slab's free faces can set its gap. The melt's height is fixed by an assumed volume for each oxide, which the added thickness mostly repeats.", "note": "This is one small glass. Its step scatters from glass to glass by 0.6 to 1.2 V, depending on the layer, so only the mean of many is a prediction. A state's shares are of its weight inside VASP's PAW spheres, and another division would give other shares.", "zero_of_the_shifts": "The blank only adds HfO₂ to HfO₂, which should shift nothing, yet its vacuum step lies 0.26 ± 0.05 V from that of the stack with no layer, for an unknown cause. So the zero of these shifts is unsure by about that much, and those from the blank were mostly more negative than the measured ones.", "threshold_shift_of_all_cells_V": {"mean": -0.468, "standard_error": 0.078, "cells": 127, "mean_from_the_stack_with_no_layer": -0.205}, "r2SCAN": {"vacuum_step_hafnia_less_silica_eV": -0.355, "slab_gap_eV": 4.105, "highest_filled_state_shares": {"Si": 0.0, "O": 0.94, "Hf": 0.06, "Yb": 0.0, "Sr": 0.0}, "lowest_empty_state_shares": {"Si": 0.0, "O": 0.2, "Hf": 0.78, "Yb": 0.02, "Sr": 0.0}, "threshold_shift_V": -1.25, "largest_force_left_eV_per_angstrom": 0.138, "dopants": {"Sr": {"effective_coordination_number": 4.59, "oxygen_bond_angstrom": 2.481, "share_of_its_oxygens_on_Si": 0.9, "share_of_its_oxygens_on_Hf": 0.3}, "Yb": {"effective_coordination_number": 5.04, "oxygen_bond_angstrom": 2.185, "share_of_its_oxygens_on_Si": 0.6, "share_of_its_oxygens_on_Hf": 0.6}}, "Si_O_Si_bridges": 39, "oxygens_on_one_Si": 18, "O_O_bonds": 0}, "structure_from_the_learned_potentials": {"cell_angstrom": [10.5, 10.5, 29.0], "elements": "Si Si O O Si O O Si O Si Si Si O O O O Si Si O O O O Si O O O O O Si O Si O O O O O Si O Si O Si O O O O O O O O O Si O Si Si Si Si O Si O O O O O Si Si O O O O O O Si O Hf O Hf O O O O O O O O O Hf O Hf Hf O O O O O O Hf Hf O Hf Hf O O O O O O Hf Hf O Hf Hf Hf O O Hf O Hf O O Hf O Hf O O Hf Hf O Hf O O O O O O Hf O O O O Hf O Hf O O O O Yb O Yb O Yb O O Sr O O O O Yb Yb Sr Yb O", "tags": "0110000100011010001011010101101001010110101110000001011100011110110101012221211111212112122112121111211222211121222122222222121122211122112211111111111111111111111", "positions_angstrom": [[4.136, 7.156, 6.425], [5.863, 7.499, 11.944], [8.807, 9.884, 12.185], [8.192, 3.64, 8.743], [0.783, 10.255, 6.077], [3.46, 0.611, 9.109], [5.888, 6.121, 8.644], [1.732, 5.014, 10.833], [10.328, 5.417, 8.022], [1.398, 2.364, 6.57], [1.23, 7.497, 5.996], [10.092, 8.969, 12.548], [7.352, 7.57, 11.177], [1.045, 3.868, 6.146], [1.932, 3.703, 9.809], [9.166, 0.664, 8.942], [3.33, 0.616, 7.502], [4.938, 7.411, 9.04], [8.812, 10.046, 16.095], [4.761, 0.127, 6.962], [6.206, 0.941, 13.316], [9.879, 7.457, 11.93], [5.347, 4.935, 7.622], [3.263, 0.336, 11.594], [4.253, 4.158, 8.531], [5.802, 6.231, 12.865], [7.31, 9.97, 7.178], [1.21, 6.333, 10.026], [8.79, 6.941, 10.826], [4.71, 5.647, 6.306], [8.607, 3.757, 10.281], [0.608, 2.029, 7.952], [0.932, 1.259, 5.442], [0.959, 0.688, 10.27], [3.703, 7.352, 7.984], [3.398, 5.113, 10.99], [5.804, 9.42, 7.246], [4.295, 2.595, 10.661], [3.893, 4.588, 16.104], [8.168, 1.87, 6.796], [10.497, 1.571, 9.368], [9.794, 10.191, 6.673], [5.82, 8.913, 12.949], [5.755, 0.46, 10.468], [10.326, 6.091, 15.545], [0.265, 6.257, 5.553], [1.03, 7.616, 7.626], [5.348, 8.243, 6.178], [2.071, 10.156, 7.095], [5.714, 8.797, 8.75], [7.937, 3.423, 7.17], [9.985, 2.82, 10.364], [8.584, 0.428, 7.42], [1.653, 0.484, 11.757], [3.574, 3.839, 9.95], [9.592, 4.666, 15.671], [6.418, 3.913, 6.993], [10.377, 4.962, 6.46], [2.784, 7.264, 5.568], [4.79, 7.522, 10.676], [1.07, 9.498, 12.185], [8.785, 5.293, 10.775], [0.456, 5.241, 18.225], [0.256, 6.779, 8.791], [4.249, 0.956, 10.467], [7.797, 2.999, 11.478], [2.973, 2.084, 6.872], [9.41, 7.46, 9.399], [0.846, 8.879, 5.226], [3.516, 4.867, 17.73], [8.918, 4.305, 6.215], [5.321, 10.219, 13.969], [3.425, 0.194, 23.71], [10.045, 7.191, 22.247], [5.911, 1.942, 21.946], [1.411, 5.752, 19.921], [5.908, 5.441, 21.954], [4.846, 7.35, 20.19], [6.884, 1.687, 19.22], [9.418, 3.792, 20.003], [8.894, 4.297, 14.245], [6.894, 5.479, 18.805], [0.66, 8.94, 21.954], [0.148, 3.426, 16.017], [0.657, 5.442, 21.96], [9.057, 8.786, 19.42], [2.012, 3.951, 19.735], [2.132, 1.942, 23.338], [9.917, 8.052, 16.233], [8.673, 3.69, 23.715], [8.634, 1.947, 21.751], [4.744, 0.098, 20.09], [2.553, 7.132, 19.112], [3.387, 1.949, 21.754], [9.748, 0.192, 20.001], [10.044, 3.692, 22.243], [4.844, 1.89, 19.24], [0.225, 2.042, 18.388], [9.9, 1.405, 15.926], [8.84, 1.962, 19.465], [5.91, 8.941, 21.951], [5.053, 6.98, 17.505], [10.476, 9.141, 18.034], [3.385, 8.94, 21.758], [3.423, 3.691, 23.713], [8.631, 5.441, 21.758], [2.131, 5.44, 23.343], [3.566, 9.002, 19.654], [7.934, 7.541, 15.346], [7.023, 0.323, 17.25], [2.13, 8.94, 23.342], [1.218, 0.228, 18.458], [8.673, 0.194, 23.705], [8.672, 7.191, 23.717], [7.38, 8.94, 23.339], [7.412, 9.51, 18.637], [10.048, 0.192, 22.238], [6.232, 3.69, 23.764], [3.382, 5.441, 21.757], [7.382, 1.942, 23.335], [3.422, 7.191, 23.711], [4.798, 0.192, 22.24], [6.234, 0.193, 23.764], [0.982, 3.69, 23.77], [4.955, 5.68, 19.146], [7.38, 5.44, 23.342], [3.086, 3.152, 16.009], [1.684, 3.423, 17.839], [0.985, 0.192, 23.765], [0.982, 7.194, 23.774], [6.232, 7.192, 23.767], [8.523, 4.772, 16.918], [1.982, 10.069, 20.07], [3.093, 9.55, 17.715], [4.794, 3.691, 22.239], [8.634, 8.938, 21.756], [4.882, 3.761, 20.004], [10.03, 6.952, 20.108], [0.66, 1.943, 21.951], [4.794, 7.189, 22.241], [1.212, 0.685, 16.326], [8.922, 5.45, 18.871], [8.432, 1.759, 17.309], [2.848, 1.767, 18.334], [1.36, 8.089, 15.898], [3.817, 10.438, 14.362], [3.359, 0.904, 16.202], [6.16, 9.961, 15.408], [10.168, 3.052, 12.865], [10.021, 8.696, 14.134], [7.367, 0.856, 11.604], [0.956, 4.779, 12.209], [8.748, 7.278, 17.898], [1.475, 6.693, 13.863], [5.224, 1.258, 17.303], [3.131, 5.822, 15.368], [1.218, 1.678, 12.702], [5.489, 4.616, 15.781], [2.95, 7.359, 16.969], [7.904, 9.304, 14.3], [6.485, 4.126, 13.535], [6.829, 6.286, 16.613], [9.272, 1.548, 14.099]]}, "structure_after_r2SCAN": {"cell_angstrom": [10.5, 10.5, 29.0], "elements": "Si Si O O Si O O Si O Si Si Si O O O O Si Si O O O O Si O O O O O Si O Si O O O O O Si O Si O Si O O O O O O O O O Si O Si Si Si Si O Si O O O O O Si Si O O O O O O Si O Hf O Hf O O O O O O O O O Hf O Hf Hf O O O O O O Hf Hf O Hf Hf O O O O O O Hf Hf O Hf Hf Hf O O Hf O Hf O O Hf O Hf O O Hf Hf O Hf O O O O O O Hf O O O O Hf O Hf O O O O Yb O Yb O Yb O O Sr O O O O Yb Yb Sr Yb O", "tags": "0110000100011010001011010101101001010110101110000001011100011110110101012221211111212112122112121111211222211121222122222222121122211122112211111111111111111111111", "positions_angstrom": [[4.136, 7.156, 6.425], [5.824, 7.366, 11.904], [8.804, 9.764, 11.976], [8.192, 3.64, 8.743], [0.783, 10.255, 6.077], [3.46, 0.611, 9.109], [5.888, 6.121, 8.644], [1.708, 4.955, 10.779], [10.328, 5.417, 8.022], [1.398, 2.364, 6.57], [1.23, 7.497, 5.996], [10.098, 8.914, 12.422], [7.318, 7.422, 11.158], [1.045, 3.868, 6.146], [1.923, 3.661, 9.741], [9.166, 0.664, 8.942], [3.33, 0.616, 7.502], [4.938, 7.411, 9.04], [8.678, 9.947, 15.923], [4.761, 0.127, 6.962], [6.102, 0.816, 13.132], [9.884, 7.364, 11.898], [5.347, 4.935, 7.622], [3.314, 0.266, 11.547], [4.253, 4.158, 8.531], [5.684, 6.091, 12.801], [7.31, 9.97, 7.178], [1.221, 6.311, 10.008], [8.777, 6.86, 10.808], [4.71, 5.647, 6.306], [8.575, 3.708, 10.287], [0.608, 2.029, 7.952], [0.932, 1.259, 5.442], [0.99, 0.667, 10.243], [3.703, 7.352, 7.984], [3.365, 5.06, 10.978], [5.804, 9.42, 7.246], [4.29, 2.571, 10.664], [3.779, 4.408, 15.858], [8.168, 1.87, 6.796], [10.505, 1.558, 9.377], [9.794, 10.191, 6.673], [5.787, 8.778, 12.852], [5.811, 0.478, 10.36], [10.22, 5.967, 15.232], [0.265, 6.257, 5.553], [1.03, 7.616, 7.626], [5.348, 8.243, 6.178], [2.071, 10.156, 7.095], [5.714, 8.797, 8.75], [7.937, 3.423, 7.17], [9.942, 2.746, 10.415], [8.584, 0.428, 7.42], [1.7, 0.385, 11.713], [3.568, 3.799, 9.933], [9.434, 4.57, 15.328], [6.418, 3.913, 6.993], [10.377, 4.962, 6.46], [2.784, 7.264, 5.568], [4.74, 7.475, 10.653], [1.103, 9.378, 12.05], [8.823, 5.23, 10.755], [0.346, 5.008, 17.913], [0.256, 6.779, 8.791], [4.299, 0.932, 10.44], [7.61, 2.963, 11.33], [2.973, 2.084, 6.872], [9.395, 7.432, 9.391], [0.846, 8.879, 5.226], [3.378, 4.729, 17.472], [8.918, 4.305, 6.215], [5.243, 10.09, 13.798], [3.23, -0.017, 23.359], [9.85, 6.981, 21.895], [5.716, 1.731, 21.595], [1.283, 5.544, 19.624], [5.714, 5.23, 21.602], [4.658, 7.131, 19.858], [6.726, 1.449, 18.932], [9.282, 3.591, 19.675], [8.675, 4.242, 13.932], [6.808, 5.289, 18.507], [0.465, 8.729, 21.603], [-0.01, 3.267, 15.451], [0.462, 5.232, 21.608], [8.9, 8.592, 19.104], [1.864, 3.733, 19.443], [1.937, 1.732, 22.987], [9.832, 7.904, 15.978], [8.478, 3.48, 23.364], [8.439, 1.736, 21.4], [4.577, -0.125, 19.771], [2.339, 6.98, 18.82], [3.192, 1.738, 21.403], [9.593, 0.013, 19.662], [9.85, 3.481, 21.892], [4.677, 1.676, 18.967], [0.042, 1.874, 17.988], [9.724, 1.238, 15.7], [8.676, 1.776, 19.16], [5.715, 8.73, 21.6], [4.964, 6.789, 17.222], [10.341, 8.943, 17.764], [3.19, 8.729, 21.406], [3.228, 3.48, 23.362], [8.436, 5.23, 21.407], [1.936, 5.23, 22.992], [3.378, 8.806, 19.342], [7.879, 7.438, 15.069], [6.865, 0.21, 17.026], [1.936, 8.729, 22.99], [1.049, 0.046, 18.162], [8.479, -0.016, 23.354], [8.477, 6.981, 23.365], [7.185, 8.729, 22.988], [7.283, 9.328, 18.334], [9.853, -0.019, 21.887], [6.037, 3.48, 23.413], [3.187, 5.23, 21.405], [7.187, 1.732, 22.984], [3.227, 6.98, 23.36], [4.603, -0.018, 21.889], [6.04, -0.017, 23.413], [0.787, 3.479, 23.419], [4.892, 5.472, 18.843], [7.185, 5.23, 22.99], [2.946, 2.983, 15.77], [1.569, 3.228, 17.576], [0.79, -0.018, 23.413], [0.787, 6.983, 23.423], [6.037, 6.981, 23.416], [8.422, 4.621, 16.611], [1.813, 9.891, 19.756], [2.939, 9.373, 17.42], [4.599, 3.48, 21.888], [8.439, 8.727, 21.405], [4.737, 3.559, 19.677], [9.884, 6.734, 19.776], [0.465, 1.733, 21.6], [4.6, 6.979, 21.889], [1.044, 0.513, 16.038], [8.818, 5.267, 18.558], [8.244, 1.682, 17.024], [2.683, 1.566, 18.07], [1.274, 7.893, 15.677], [3.722, 10.212, 14.177], [3.192, 0.698, 15.967], [6.087, 9.872, 15.224], [10.276, 2.969, 12.988], [9.99, 8.729, 14.013], [7.432, 0.831, 11.522], [0.928, 4.682, 12.137], [8.602, 7.096, 17.598], [1.465, 6.666, 13.613], [5.045, 1.104, 17.05], [3.049, 5.645, 15.096], [1.255, 1.527, 12.716], [5.381, 4.415, 15.589], [2.862, 7.141, 16.716], [7.841, 9.235, 14.094], [6.31, 3.9, 13.33], [6.754, 6.165, 16.321], [9.078, 1.369, 13.843]]}, "run_times": ["melt and quench of 2 cells with the learned potential PET-MAD, 64 runs (163 atoms): 2,283 to 5,986 s each on 4 vCPUs (AMD EPYC, Intel Xeon).", "r²SCAN relaxation in VASP, 127 runs (163 atoms): 1,312 to 5,011 s each on 16 vCPUs (AMD EPYC, Intel Xeon).", "HSE06 single point in VASP, 4 runs (163 atoms): 970 to 1,998 s each on 16 vCPUs (AMD EPYC)."]}